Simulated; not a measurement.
{"formula": "MgFeP2O7", "space_group": "P-1", "property": "band gap and magnetic moments under pressure", "method": {"name": "r²SCAN+U (U = 2.5 eV on Fe), from cells of slightly less and more volume with the shape and atoms relaxed, at 0 K", "program": "dft", "known_error": "In our tests of r²SCAN on nine mostly stiff crystals without moments, the gap's dE/d ln V was on average 1.0 eV from the measured one and its dE/dP 7 meV per GPa, though a soft crystal's error per GPa can be many times that, and those tests say nothing of a magnet's slopes."}, "notes": ["The remaining notes are on the crystal's structure and ground state.", "In our tests on oxides, the gap in r²SCAN with a U missed measured ones by 0.5 eV on average, and was about as often too wide as too narrow.", "r²SCAN+U can choose the wrong magnetic order, or give one to a crystal that really has none."], "caution": "Some of these results are doubtful; see the notes after them.", "structure": {"cell": {"a": 6.145, "b": 6.7, "c": 7.012, "alpha": 77.73, "beta": 64.78, "gamma": 79.95}, "sites": [["Mg", "2i", 0.1946, 0.1619, 0.3814], ["Fe", "2i", 0.4091, 0.3073, 0.6968], ["P", "2i", 0.1426, 0.635, 0.195], ["P", "2i", 0.2661, 0.8195, 0.7435], ["O", "2i", 0.0949, 0.9242, 0.6394], ["O", "2i", 0.0954, 0.7547, 0.9871], ["O", "2i", 0.1123, 0.3299, 0.629], ["O", "2i", 0.2169, 0.4137, 0.167], ["O", "2i", 0.3204, 0.7485, 0.2164], ["O", "2i", 0.4041, 0.6287, 0.6467], ["O", "2i", 0.4455, 0.9607, 0.7274]], "relaxed_in": "r²SCAN+U (U = 2.5 eV on Fe)", "starting_structure": "a calculated one from the Materials Project"}, "values": {"gap_slope_with_pressure_meV_per_GPa": 20.4, "gap_slope_with_log_volume_eV": -0.98, "least_direct_gap_slope_with_log_volume_eV": -1.01, "log_moment_slope_with_log_volume": 0.01, "hydrostatic_bulk_modulus_GPa": 48.0}, "ground_state": {"method": "r²SCAN+U", "program": "dft", "energy_above_hull_meV_per_atom": 31, "band_gap_eV": 3.59, "magnetic_order": "antiferromagnetic"}, "notes_on_the_results": {"notes": ["With 2% less and more volume (steps of 0.02 in ln V), and the shape and atoms relaxed, in the same magnetic order, the pressure changes by +0.97 and −0.95 GPa, which is a bulk modulus of 48.0 GPa. Each 1% of volume changes a by −0.01%, b by 0.46% and c by 0.53%, and the angles too.", "The r²SCAN+U gap changes by +21 meV when squeezed and by −18 meV when stretched, so dE/d ln V is −0.98 eV and dE/dP is 20.4 meV per GPa.", "The least direct gap changes by +22 meV when squeezed and by −18 meV when stretched, so its dE/d ln V is −1.01 eV and its dE/dP is 21.0 meV per GPa.", "The integral of the spin density's size, which is 0.36 μB per atom, changes by −0.01% when squeezed and by +0.01% when stretched, so d ln m/d ln V is 0.01.", "A slope of under 1 eV in the volume is within the method's error, so even its sign is unsure.", "The remaining notes are on the crystal's structure and ground state.", "The crystal lies 31 meV per atom above another structure of this formula, one from the Materials Project in space group P-1 too but with its atoms arranged differently."]}, "run_times": {"this_property": ["r²SCAN+U relaxation in a fixed cell, 11 runs (44 atoms, 80 k-points, spin-polarised): from 2.5 min (4 steps) to 7.0 min (7 steps) on 16 vCPUs (AMD EPYC), summing to 44 min.", "r²SCAN+U single point with band energies, 3 runs (44 atoms, 80 k-points, spin-polarised): from 68 s (bands at 52 k-points) to 1.7 min (bands at 53 k-points) on 16 vCPUs (AMD EPYC), summing to 4.0 min.", "Together these used 13 vCPU-hours."]}}